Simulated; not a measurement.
{"formula": "Ba2YGaTe5", "space_group": "Cmc2_1", "property": "point defect", "of": {"defect": "Mg on Y's site"}, "method": {"name": "HSE06 supercell at one k-point, with the atoms held where r²SCAN+rVV10 left them after a search in PBEsol, and corrected for its size", "program": "VASP 6.6.1, with our DFT code for the band gap and the permittivities, and pydefect 0.10.1 for the correction", "known_error": "Only two deep acceptors' levels were checked, which were 0.06 and 0.13 eV deeper than measured; it binds localised holes less deeply than our study in r²SCAN, by up to 2 eV in the widest gaps."}, "notes": ["Charges from +1 to −1 were calculated, in a supercell of 54 atoms whose images lie 12.1 Å apart. There, at one mean-value k-point, away from Γ, VASP relaxed nine defect structures with PBEsol, and then, with r²SCAN+rVV10, the best at each charge that the defect held. A relaxation stops, often at its first step in the second functional, once it is predicted to gain under 4 meV more in the first or 8 meV in the second, and that gain is counted. One that runs out of steps may have up to 50 meV left. The size correction (after Kumagai and Oba) uses a static permittivity of 13.4 to 14.4 by axis.", "This Mg has no valence electron left to give once the defect's charge is −1, so at +1 the further holes are on the host's atoms. Only the nearest neighbours are listed, so longer bonds may be left out.", "The remaining notes are on the crystal's structure and ground state.", "Without spin–orbit coupling, a narrow gap in r²SCAN+rVV10 of a compound of Sb, Te, Hg or Tl can be too wide as well as too narrow.", "With spin–orbit coupling a gap in r²SCAN+rVV10 is usually too narrow, so it needn't be nearer the real one than the gap without."], "caution": "Some of these results are doubtful; see the notes after them.", "structure": {"cell": {"a": 4.467, "b": 20.16, "c": 14.149}, "sites": [["Ba", "4a", 0, 0.1215, 0], ["Ba", "4a", 0, 0.1268, 0.3612], ["Y", "4a", 0, 0.204, 0.6625], ["Ga", "4a", 0, 0.4405, 0.2609], ["Te", "4a", 0, 0.0439, 0.653], ["Te", "4a", 0, 0.2969, 0.0175], ["Te", "4a", 0, 0.3126, 0.3168], ["Te", "4a", 0, 0.3518, 0.6795], ["Te", "4a", 0, 0.4984, 0.9207]], "relaxed_in": "r²SCAN+rVV10", "starting_structure": "a measured one from the Crystallography Open Database"}, "values": {"host_band_gap_eV": 1.08, "stable_charges": [1, -1], "further_charges_may_be_stable": true, "transition_levels": [{"charges": "+1/-1", "above_valence_band_eV": 0.21, "below_conduction_band_eV": 0.87}]}, "ground_state": {"method": "r²SCAN+rVV10", "program": "our DFT code", "energy_above_hull_meV_per_atom": 0, "magnetic_order": "none"}, "notes_on_the_results": {"notes": ["VASP then ran HSE06 on four of the defect's structures and on the perfect cell, with the atoms held. Those are the states that were stable in r²SCAN or might become so, and the hybrid hasn't tested any other charge. The valence-band top is the perfect cell's highest level, moved by r²SCAN's step from its k-point to the true top, and the gap of 1.1 eV is HSE06's by our DFT code. These values leave out spin–orbit coupling, which narrows the ground state's gap by 0.23 eV.", "As the Fermi level rises through the gap, the defect's charge goes from +1 to −1. (+1/−1) lies 0.21 eV above the valence-band top and 0.87 eV below the conduction-band bottom. It takes more than one electron at once (negative U), and there the charge 0 lies 0.17 eV higher by a hydrogen-like estimate.", "Counting from the valence-band top, the study from r²SCAN+rVV10's energies, in the same gap, has (+1/0) unsettled at 0.02 eV; (0/−1) at 0.24 eV. That study's energy at a charge of 0 isn't plain r²SCAN's, whose self-interaction tends to spread a carrier. The trapped hole's energy is taken from its orbital, as calculated in the same structure without that carrier.", "At a charge of −1, it has 6 Te at 2.86 to 3.17 Å, where Y had 6 Te at 2.99 to 3.23 Å. At a charge of +1, it has 5 Te at 2.83 to 2.95 Å and 1 Ga at 3.43 Å, where Y had 6 Te at 2.99 to 3.23 Å (of which 1 Te is now 3.52 Å away), and lies 0.7 Å off the site, and 2 Te atoms have moved 0.7 to 0.9 Å towards the defect's site, and two Te have formed a bond of 2.85 Å.", "A charge of 0 came out stable in r²SCAN, and here its energy is only an estimate, so the level that skips it may be false."]}, "run_times": {"this_property": ["Our DFT code, r²SCAN single point (18 atoms, 20 k-points): 29 s on 4 vCPUs (AMD EPYC).", "Our DFT code, r²SCAN single point (18 atoms, 81 k-points): 22 s on 16 vCPUs (AMD EPYC).", "Our DFT code, r²SCAN single point with band energies, 2 runs (18 atoms, 40 k-points): 23 s (bands at 16 k-points) and 54 s (bands at 66 k-points) on 16 vCPUs (AMD EPYC).", "Our DFT code, r²SCAN single point with band energies (18 atoms, 40 k-points, bands at 4 k-points): 37 s on 4 vCPUs (AMD EPYC 9R45).", "Our DFT code, HSE06 single point with band energies (18 atoms, 24 k-points, bands at 1 k-point): 4.0 min on 32 vCPUs (AMD EPYC).", "Our DFT code, r²SCAN DFPT Γ-point phonons, permittivity and Born charges with their ground state (18 atoms, 81 k-points, further k-points of its own for the field's response): 16 s on one H100 GPU.", "pydefect, finite-size charge corrections, 17 runs: 2 to 4 s each on 4 vCPUs (AMD EPYC), summing to 52 s.", "Its runs, timed or not, include those on the perfect crystal, and the semilocal search for the defect's structures."]}}